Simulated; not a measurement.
{"what": "The least recoil energy that knocks Ti off a surface, as in sputtering and in the ion step of plasma atomic layer etching", "surface": "bare TiN(100), then modified (added H: 12 in the cell, or 16.8 per nm²)", "kick": "It's given to the Ti atom, along the outward normal.", "series": "Other records change the material, its ending, the modifier, its coverage, the kicked atoms or the angle.", "method": "Born–Oppenheimer molecular dynamics in plane-wave PAW DFT, with r²SCAN in VASP, a cutoff of 400 eV and no dipole correction. It has a shifted 2×2 mesh, Gaussian smearing of 0.2 eV, whose free energy it follows, and the PAW files H, N and Ti_pv.", "search": "The kicked atoms are given one common velocity, and the rest start still, at 0 K. Velocity Verlet moves them on VASP's forces, with no thermostat and a time step that keeps each move under about 0.1 Å. As bonds stretch, the electrons are solved again from spin-polarised starts, and a lower state is taken. A trial near the threshold then goes back to about where that state became the lower. The energy that it still gains is added to the outward motion of the kicked atoms and their ligands. A trial ends once the leading atom has turned back, or has come clear, with whatever it carries, by 2.5 Å more than the covalent radii's sum and at least 4 Å, or by 0.8 Å less once it's over the whole slab and pulled by under 0.2 eV/Å. One that does neither in 1.6 ps or 700 steps, or that nears the slab's next image, counts as not leaving. One that is clear counts as leaving if it has energy to spare. That is its kinetic energy along the normal, less the binding that remains and the numerical drift of the total energy, of which a hot molecule, or one with atoms that weren't kicked, is charged only its rise's share. The binding comes from the slab and the fragment calculated apart, each neutral and as it stands. Kicks are tried until one that takes it off and one that doesn't lie within 6%. That assumes that a stronger kick never does less, which can fail where the atom runs into others or can take them with it. Where that seemed likely, a weaker kick was tried too.", "limits": "This is one site and one direction, and counts only the first flight. What leaves is taken to be neutral, and the electrons stay in their lowest state that was found. Their total spin is free to change, which a real flight may be too quick for, and would then cost more. There are no vibrations, which would spread the threshold, and no spin–orbit coupling, which would lower it for a heavy open-shell atom. It isn't the ion energy at which sputtering begins, since an ion passes on only part of its energy, and that has to be turned outwards.", "check_against_measurements": "Three thresholds in r²SCAN were checked against electron-beam damage. A threshold's largest part is the energy to free an atom, which was checked by 24 elements' cohesive energies, without zero-point or spin–orbit terms. In r²SCAN those are a mean of 0.36 eV (6%) off, and the differences between elements 0.51 eV (25%), of which 94% have the right sign. The three thresholds meet the marks that were set beforehand, and those differences miss theirs, of 20%. Neither check has a surface of this sort, so it's unchecked.", "slab": "Ti₃₂H₁₂N₃₂, over 71 Å². The slab was cut from the bulk crystal, with 4 atomic layers. The lowest 2 are held at the bulk's places. The modified layer is the lowest, in r²SCAN+rVV10 in our DFT code, of those that learned potentials proposed after 13,250 trial structures. A plasma leaves a layer that is less ordered, and often thicker. Its lattice is r²SCAN+rVV10's, from our DFT code. Its free atoms were relaxed in r²SCAN in VASP, to a largest force of 0.04 eV/Å.", "threshold_in_r²SCAN": {"eV": 8.24, "between_eV": [7.942, 8.379], "found": "where the spare energy vanishes, by interpolation", "the_Ti_leaves_just_above_it_as": "TiH₃"}, "the_kicked_atoms": {"about": "In r²SCAN, before the kick. Bonds are judged by distance, up to 1.25 times the covalent radii's sum, but none is counted between a compound's cations, and only one for an H on a non-metal. Bader's charges scatter by about 0.1 e between like atoms.", "kicked_mass_Da": 47.9, "depth_of_the_Ti_under_the_highest_atom_Å": 2.71, "bonds_to_the_rest_Å": {"Ti–N": [2.02, 2.02, 2.09], "Ti–H": [1.95, 2.32, 2.32]}, "in_the_way": "Going straight, a kicked Ti would pass 1.61 Å from H 66. They're 1.95 Å apart at rest, and their covalent radii sum to 1.91. So it probably has to squeeze past, and the threshold may not be a measure of its bonds alone.", "Bader_charges_e": {"the_kicked_Ti": 1.65, "mean_of_the_atoms_that_hold_it": {"H": -0.65, "N": -1.71}}}, "frozen_removal_energy": {"about": "The energy to take the kicked atoms far away with every atom frozen, theirs and the slab's, as single points on the r²SCAN structure. The slab and the free atoms are each neutral, and each the lowest that a few starting spins led to. The other methods start from r²SCAN's electronic states, and only rVV10 has long-range dispersion. Nothing relaxes, so it's more than a desorption energy.", "eV": {"r²SCAN": 8.7, "r²SCAN+rVV10": 9.01, "PBEsol": 10.22, "RPBE": 8.42}, "the_methods": "agree that it costs energy", "spread_eV": 1.8, "spread_%_of_r²SCAN's": 20.7, "moments_in_r²SCAN_μB": {"free Ti": 4, "the slab that is left": 0.0}, "note": "That is r²SCAN's lowest state of the free atom, but the real one's has 2 unpaired electrons, by ASE's table."}, "trials_in_r²SCAN": [{"kick_eV": 7.942, "outcome": "TiH₃ comes clear, but would fall back", "after_fs": 356, "steps_calculated": 247, "highest_rise_Å": 5.77, "kinetic_energy_along_the_normal_eV": 0.07, "binding_that_remains_eV": 0.58, "spare_eV": -0.5, "gained_by_changes_of_spin_state_eV": 0.06, "drift_of_the_total_energy_%_of_the_kick": -0.6}, {"kick_eV": 8.379, "outcome": "TiH₃ leaves", "after_fs": 219, "steps_calculated": 159, "highest_rise_Å": 5.57, "kinetic_energy_along_the_normal_eV": 0.55, "binding_that_remains_eV": 0.34, "spare_eV": 0.22, "gained_by_changes_of_spin_state_eV": 0.07, "drift_of_the_total_energy_%_of_the_kick": -0.5}, {"kick_eV": 8.688, "outcome": "TiH₃ leaves", "after_fs": 192, "steps_calculated": 138, "highest_rise_Å": 5.57, "kinetic_energy_along_the_normal_eV": 0.83, "binding_that_remains_eV": 0.38, "spare_eV": 0.45, "drift_of_the_total_energy_%_of_the_kick": 0.0}, {"kick_eV": 9.353, "outcome": "TiH₃ leaves", "after_fs": 146, "steps_calculated": 107, "highest_rise_Å": 5.16, "kinetic_energy_along_the_normal_eV": 1.39, "binding_that_remains_eV": 0.51, "spare_eV": 0.82, "gained_by_changes_of_spin_state_eV": 0.23, "drift_of_the_total_energy_%_of_the_kick": 1.1}, {"kick_eV": 12.48, "outcome": "TiH₃ leaves", "after_fs": 115, "steps_calculated": 101, "highest_rise_Å": 5.67, "kinetic_energy_along_the_normal_eV": 4.02, "binding_that_remains_eV": 0.39, "spare_eV": 3.57, "drift_of_the_total_energy_%_of_the_kick": 0.8}], "the_slowest_flight_that_left": {"about": "In r²SCAN, after the kick of 8.379 eV. The rise, the kinetic energy and the pull are along the normal, for the centre of mass of the kicked atoms with any ligands that hung on them, less any that have broken away. Their moment is that within the PAW spheres, which hold only part of it.", "columns": ["fs", "rise_Å", "kinetic_energy_eV", "the_cell's_potential_energy_eV", "pull_back_eV_per_Å", "moment_μB"], "rows": [[10.3, 0.58, 7.08, 1.16, 3.03, 0.0], [19.3, 1.05, 6.26, 1.84, 1.87, 1.34], [29.8, 1.55, 5.29, 2.38, 2.05, 1.57], [40.3, 2.01, 4.15, 3.32, 2.41, 1.45], [53.8, 2.52, 3.04, 4.36, 2.06, 1.68], [70.3, 3.04, 1.91, 5.54, 2.09, 1.65], [89.47, 3.51, 1.13, 6.17, 2.16, 1.68], [117.99, 4.01, 0.66, 6.72, -0.5, 1.43], [147.08, 4.5, 0.77, 6.76, -0.17, 1.32], [180.69, 5.01, 0.46, 6.68, -0.79, 1.18], [214.26, 5.51, 0.58, 6.8, 1.07, 1.28]], "hardest_pull_eV_per_Å": 3.1, "at_a_rise_of_Å": 0.5, "as_TiH₃_comes_clear": {"angle_from_the_normal_deg": 11, "kinetic_energy_of_its_sideways_motion_eV": 0.02, "kinetic_energy_of_its_rotation_and_vibration_eV": 0.2, "kinetic_energy_of_the_slab_eV": 0.61, "largest_move_of_an_atom_of_the_slab_Å": 1.37}}, "least_energy_of_a_particle_that_could_give_the_kick": {"about": "By the kinematics of one elastic head-on collision, from the r²SCAN threshold. They hold only for one direct hit from behind the atom, as by an electron that has crossed a thin foil, and aren't thresholds for a plasma's ions.", "an_ion_eV": {"He": 28.9, "Ne": 9.88, "Ar": 8.31, "Kr": 8.91, "Xe": 10.5}, "an_electron_keV": 156.0}, "tests_of_the_method": {"The frozen removal energy in r²SCAN on a shifted 4×4 mesh": {"eV": 8.66, "difference_eV": -0.05, "difference_%": -0.5}}, "structure": {"about": "In Å, with atoms counted from 0.", "cell": [[8.449, 0.0, 0.0], [0.0, 8.449, 0.0], [0.0, 0.0, 23.0]], "symbols": ["Ti", "Ti", "Ti", "Ti", "Ti", "Ti", "Ti", "Ti", "N", "N", "N", "N", "N", "N", "N", "N", "Ti", "Ti", "Ti", "Ti", "Ti", "Ti", "Ti", "Ti", "N", "N", "N", "N", "N", "N", "N", "N", "Ti", "Ti", "Ti", "Ti", "Ti", "Ti", "Ti", "Ti", "N", "N", "N", "N", "N", "N", "N", "Ti", "Ti", "N", "N", "H", "H", "N", "Ti", "Ti", "Ti", "Ti", "Ti", "Ti", "N", "N", "N", "N", "N", "N", "H", "H", "H", "H", "H", "H", "H", "H", "H", "H"], "positions": [[2.112, 4.224, 2.0], [4.224, 6.336, 2.0], [2.112, 0.0, 2.0], [4.224, 2.112, 2.0], [6.336, 4.224, 2.0], [0.0, 6.336, 2.0], [6.336, 0.0, 2.0], [0.0, 2.112, 2.0], [4.224, 4.224, 2.0], [6.336, 6.336, 2.0], [4.224, 0.0, 2.0], [6.336, 2.112, 2.0], [0.0, 4.224, 2.0], [2.112, 6.336, 2.0], [0.0, 0.0, 2.0], [2.112, 2.112, 2.0], [4.224, 4.224, 4.112], [6.336, 6.336, 4.112], [4.224, 0.0, 4.112], [6.336, 2.112, 4.112], [0.0, 4.224, 4.112], [2.112, 6.336, 4.112], [0.0, 0.0, 4.112], [2.112, 2.112, 4.112], [6.336, 4.224, 4.112], [0.0, 6.336, 4.112], [6.336, 0.0, 4.112], [0.0, 2.112, 4.112], [2.112, 4.224, 4.112], [4.224, 6.336, 4.112], [2.112, 0.0, 4.112], [4.224, 2.112, 4.112], [6.378, 4.229, 6.27], [-0.009, 6.357, 6.268], [6.357, -0.009, 6.268], [-0.016, 2.099, 6.281], [2.08, 4.234, 6.272], [4.229, 6.378, 6.27], [2.099, -0.016, 6.281], [4.234, 2.08, 6.272], [0.009, 4.221, 6.263], [0.008, 0.008, 6.27], [2.113, 2.113, 6.256], [4.225, 4.225, 6.259], [6.328, 6.328, 6.249], [4.221, 0.009, 6.263], [6.33, 2.112, 6.274], [6.29, 6.29, 8.308], [4.086, 0.031, 8.379], [4.274, 6.355, 8.431], [-4.247, 8.587, 10.583], [-3.359, 9.021, 10.852], [6.187, 0.125, 8.209], [2.112, 6.33, 6.274], [0.031, 4.086, 8.379], [2.256, 6.303, 8.422], [0.051, 0.051, 8.362], [2.134, 2.134, 8.444], [4.213, 4.213, 8.278], [6.303, 2.256, 8.421], [2.123, 4.226, 8.389], [2.066, -0.02, 8.39], [4.226, 2.123, 8.389], [6.355, 4.274, 8.431], [8.587, 4.2, 10.582], [-0.02, 2.066, 8.39], [-1.086, -1.086, 9.457], [7.711, 4.041, 11.076], [0.125, -2.261, 8.209], [6.379, 1.843, 10.168], [-5.003, 9.239, 10.823], [1.841, 6.38, 10.168], [2.107, 2.107, 10.252], [9.242, 3.445, 10.822], [-4.4, 7.712, 11.077], [9.016, 5.089, 10.854]], "held_atoms": [0, 1, 2, 3, 4, 5, 6, 7, 8, 9, 10, 11, 12, 13, 14, 15, 16, 17, 18, 19, 20, 21, 22, 23, 24, 25, 26, 27, 28, 29, 30, 31], "kicked_atoms": [56], "direction_of_the_kick": [0, 0, 1], "moves_of_over_0.2_Å_by_the_end_of_the_trial_at_8.379_eV": {"N 50": [0.21, -0.16, -0.03], "H 51": [-0.62, 0.34, 0.11], "Ti 56": [0.42, 0.4, 5.57], "N 64": [-0.17, 0.2, -0.03], "H 66": [-0.7, -0.7, 0.67], "H 67": [0.21, 1.25, -0.35], "H 69": [1.18, -0.62, 4.22], "H 70": [0.24, -1.31, 0.25], "H 71": [-0.61, 1.22, 4.39], "H 72": [-1.18, -1.41, 1.96], "H 73": [-1.33, 0.25, 0.26], "H 74": [1.24, 0.2, -0.34], "H 75": [0.34, -0.63, 0.1]}}, "run_times": ["r²SCAN relaxation in VASP (76 atoms): 1,607 s on 32 vCPUs (Intel Xeon).", "single point in VASP (r²SCAN), 9 runs (72 to 76 atoms): 165 to 854 s each on 32 vCPUs (AMD EPYC, Intel Xeon).", "single points of a free atom or molecule in VASP, in several spin states (r²SCAN), 6 runs (1 to 4 atoms): 247 to 1,972 s each on 16 vCPUs (AMD EPYC, Intel Xeon).", "a leg of a r²SCAN trajectory in VASP, 26 runs (76 atoms): 3,245 to 9,642 s each on 32 vCPUs (AMD EPYC, Intel Xeon).", "single points in VASP (r²SCAN, r²SCAN+rVV10, PBEsol, RPBE), 2 runs (75 to 76 atoms): 282 to 358 s each on 32 vCPUs (AMD EPYC).", "single points of a free atom or molecule in VASP, in several spin states (r²SCAN, r²SCAN+rVV10, PBEsol, RPBE) (1 atoms): 1,097 s on 16 vCPUs (AMD EPYC).", "r²SCAN single point in VASP, with Bader's charges by critic2 (76 atoms): 255 s on 32 vCPUs (AMD EPYC)."]}